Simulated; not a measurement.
{"formula": "Cr2C", "space_group": "P-31m", "property": "Bader charges", "method": {"name": "r²SCAN, with Bader's analysis of the density", "program": "our DFT code", "known_error": "In our tests on over 100 crystals, our DFT code's and VASP's mean charges of an element differed by 0.01 e in the median, and by about 0.3 e at most, in perchlorates, where our DFT code's match a calculation with all the electrons."}, "notes": ["Sites are numbered by element in the order of the structure's list, and are given only where an element's atoms differ by 0.05 e or more.", "A Bader charge is not an oxidation state: in a salt it's usually smaller, and in an alloy it also counts how the atoms share the space.", "Our own script averages the atoms' charges, and gives any maximum of the density on a bond between two like atoms of a non-metal or metalloid to those atoms.", "Electrons between the atoms, as in an electride, count as an atom's unless the density has a maximum there.", "The remaining notes are on the crystal's structure and ground state.", "r²SCAN puts the magnetic metals Cr, Fe and Co too low in energy beside many of their compounds, so one that has been made can seem unstable, most of all where that element is among its competing phases.", "r²SCAN can give a metal moments that are too large, or that the real one lacks, and can choose the wrong order."], "caution": "The crystal's structure or ground state is in some doubt; see the notes after the results.", "structure": {"cell": {"a": 4.916, "c": 4.487}, "sites": [["Cr", "6k", 0.3491, 0, 0.2347], ["C", "1a", 0, 0, 0], ["C", "2d", "1/3", "2/3", 0.5]], "relaxed_in": "r²SCAN", "starting_structure": "a calculated one from the Alexandria database"}, "values": {"mean_charges_e": {"Cr": 0.85, "C": -1.7}, "charges_of_unlike_sites_e": {"C1": -1.79, "C2": -1.66}, "mean_basin_volumes_Å3": {"Cr": 10.4, "C": 10.5}}, "ground_state": {"method": "r²SCAN", "program": "our DFT code", "energy_above_hull_meV_per_atom": 21, "magnetic_order": "antiferromagnetic"}, "notes_on_the_results": {"notes": ["The remaining notes are on the crystal's structure and ground state.", "Another structure of this formula, one built by analogy with a form of V₂C, in space group Pbcn, lies 16 meV per atom below the crystal.", "A non-collinear magnetic order, of which none was calculated, is likely to be lower.", "In its magnetic order, a distortion strains the crystal by up to 1.2% and shifts atoms by up to 0.02 Å, which is averaged out in the structure that is given."]}, "run_times": {"this_property": ["Our DFT code, r²SCAN single point with Bader charges (9 atoms, 1,200 k-points, spin-polarised): 94 s on 16 vCPUs (AMD EPYC)."]}}